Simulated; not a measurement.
{"formula": "FePd6Cu", "space_group": "P4/mmm", "property": "optical response and colour of a metal", "method": {"name": "r²SCAN", "program": "dft", "known_error": "In our tests on 21 metals, its reflectance near 633 nm missed the measured one by 4 percentage points in the median, but by 19 to 28 in copper, TiN and AuAl₂, and in an earlier test by 38 in VN."}, "notes": ["The spectrum is that of independent particles, without local fields or spin–orbit coupling. The free electrons' damping isn't calculated, but taken as 0.1 eV. The transitions between bands are smeared by 0.1 eV, and their lifetimes, which would smooth peaks and dips, are left out.", "A reflectance is a flat surface's at normal incidence, and the colour is that of its mirror reflection in daylight. They and ε are means over polarisations. The film is free-standing and has that mean ε, and the sunlight is AM1.5G. The sphere is far smaller than the wavelength, and a value for a range is a mean over photon energy.", "These are the figures of the magnetic order that is given, and can change much with that order. The plasma energy and colour can be far off if the moments are false.", "The lowest plasmon is taken as the first energy at which ε₁ rises through zero with an ε₂ under 2, or under 5 if that zero is sharp.", "The remaining notes are on the crystal's structure and ground state.", "r²SCAN puts the magnetic metals Cr, Fe and Co too low in energy beside many of their compounds, so one that has been made can seem unstable, most of all where that element is among its competing phases.", "r²SCAN can give a metal moments that are too large, or that the real one lacks, and can choose the wrong order."], "structure": {"cell": {"a": 3.857, "c": 7.673}, "sites": [["Fe", "1a", 0, 0, 0], ["Pd", "1c", 0.5, 0.5, 0], ["Pd", "1d", 0.5, 0.5, 0.5], ["Pd", "4i", 0, 0.5, 0.2479], ["Cu", "1b", 0, 0, 0.5]], "relaxed_in": "r²SCAN", "starting_structure": "a calculated one from the Alexandria database"}, "values": {"unscreened_plasma_energy_of_free_electrons_eV": 5.87, "least_unscreened_plasma_energy_over_polarisations_eV": 5.71, "polarisation_of_plasmon_and_onset": "none, as they are those of the mean ε", "lowest_plasmon_eV": null, "interband_onset_eV": null, "reflectance_percent": {"450 nm": 66, "550 nm": 68, "633 nm": 71, "650 nm": 71}, "permittivity_at_633_nm": {"ε1": -16, "ε2": 25}, "interband_ε2": {"0.5 eV": 38, "0.75 eV": 48, "1 eV": 50, "1.25 eV": 46, "1.5 eV": 38, "2 eV": 23, "3 eV": 11, "5 eV": 5.2}, "plasmonic_quality_−ε1/ε2_at_633_nm": 0.67, "colour_CIELAB": {"L*": 86, "a*": 1, "b*": 3, "C*": 3}, "sunlight_absorbed_by_an_opaque_piece_percent": 29, "daylight_through_a_10_nm_film_percent": 20, "width_of_hyperbolic_range_eV": 0.0, "absorption_of_a_small_sphere_in_water_um2_per_um3": {"400 to 700 nm": 14, "700 to 1350 nm": 3.2}, "mean_interband_ε2_from_800_to_2500_nm": 45}, "ground_state": {"method": "r²SCAN", "program": "dft", "energy_above_hull_meV_per_atom": 25, "magnetic_order": "ferromagnetic"}, "notes_on_the_results": {"notes": ["The free electrons' plasma energy is 5.87 eV (6.0 across c and 5.7 along c). The mean ε₁ first rises through zero at 7.80 eV, but with an ε₂ of 2.0 that is too damped to count as a plasmon. With such a loss a zero counts only if its width is under a fifth of its energy, and this one's width is 4.74 eV. The mean ε has no plasmon up to 24 eV.", "Up to 8 eV, the mean ε₂ of the transitions between bands has a local peak of 52 at 0.9 eV. It is already over 1 at 0.3 eV, the lowest energy that is looked at, so no onset is given.", "At 633 nm, depending on the polarisation, it reflects 69% across c and 74% along c, a contrast of 5 points.", "The absorption of a small sphere of it in water has no strong, clear peak between 0.5 and 5 eV, but rises to 100 μm² per μm³ by 5 eV. The sphere's plasmon needs ε₁ near −3.5 and a small ε₂.", "From 7.76 eV to 7.82 eV, ε₁ is negative for one polarisation and positive for another. But to count as hyperbolic it has to be larger in size than ε₂ in both, and no such range is 0.05 eV wide. Within that stretch it comes nearest at 7.79 eV, where ε is −0.03 + 2.0i across c and 0.02 + 2.0i along c."]}, "run_times": {"this_property": ["r²SCAN single point with independent-particle optics (8 atoms, 784 k-points, 196-point k-mesh for the optics, 147 bands, k·p interpolation between the k-points, spin-polarised): 2.6 min on 4 vCPUs (AMD EPYC)."]}}